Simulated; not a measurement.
{"formula": "Ti8ZnSb2", "space_group": "C2/m", "property": "plasma frequency and Fermi velocity", "method": {"name": "r²SCAN", "program": "The DFT code and BoltzTraP2 26.3.1", "known_error": "In our tests on 28 metals, its plasma frequencies missed the measured ones by 13% in the median and were mostly too high, most of all in the magnets Fe and FeSn, at 1.7 and 2.6 times the measured."}, "notes": ["BoltzTraP2 interpolated the bands from 2178 irreducible k-points. The sums over the Fermi surface are at 300 K, without spin–orbit coupling, averaged over magnetic domains. The plasma frequency is Drude's, unscreened. All electrons are taken to have one mean free path λ, which isn't calculated. Correlations that make electrons heavier are left out.", "These are the figures of the magnetic order that is given, and can change much with that order.", "The remaining notes are on the crystal's structure and ground state.", "r²SCAN can give a metal moments that are too large, or that the real one lacks, and can choose the wrong order."], "caution": "The crystal's structure or ground state is in some doubt; see the notes after the results.", "structure": {"cell": {"a": 15.505, "b": 3.881, "c": 6.997, "beta": 110.63}, "sites": [["Ti", "4i", 0.0795, 0, 0.4449], ["Ti", "4i", 0.1738, 0, 0.9223], ["Ti", "4i", 0.3586, 0, 0.7941], ["Ti", "4i", 0.4592, 0, 0.2419], ["Zn", "2a", 0, 0, 0], ["Sb", "4i", 0.2921, 0, 0.337]], "relaxed_in": "r²SCAN", "starting_structure": "a calculated one from the Alexandria database"}, "values": {"plasma_frequency_eV": 1.32, "rms_fermi_velocity_1e5_m_per_s": 1.33, "resistivity_times_mean_free_path_1e-16_ohm_m2": 40.2, "lowest_plasma_frequency_eV": 1.26, "highest_plasma_frequency_eV": 1.35, "resistivity_times_mean_free_path_along_best_axis_1e-16_ohm_m2": 37.5, "resistivity_times_mean_free_path_along_worst_axis_1e-16_ohm_m2": 44.8}, "ground_state": {"method": "r²SCAN", "program": "dft", "energy_above_hull_meV_per_atom": 85, "magnetic_order": "antiferromagnetic"}, "notes_on_the_results": {"notes": ["The plasma frequency is 1.35 eV along b, 1.35 normal to the bc plane and 1.26 along c, with a root mean square of 1.32. On their own k-mesh, these sums have 0.68 states per eV and atom at the Fermi level.", "The resistivity times λ is 37.5 × 10⁻¹⁶ Ω m² along b, 39.0 at 3° from the normal to the bc plane and 44.8 at 3° from c, with a harmonic mean of 40.2.", "The remaining notes are on the crystal's structure and ground state.", "In its magnetic order, a distortion strains the crystal by up to 0.3% and shifts atoms by up to 0.01 Å, which is averaged out in the structure that is given."]}, "run_times": {"this_property": ["r²SCAN single point with band energies, 12 runs (22 atoms, 240 k-points, spin-polarised): from 1.9 min (bands at 112 k-points) to 4.4 min (bands at 320 k-points) on 16 vCPUs (AMD EPYC), summing to 36 min.", "BoltzTraP2, band interpolation and Boltzmann transport, 4 runs (22 atoms): from 5 s (24 bands, 112 irreducible k-points) to 28 s (26 bands, 2,178 irreducible k-points) on 4 vCPUs (AMD EPYC), summing to 47 s.", "Together these used 9.6 vCPU-hours."]}}